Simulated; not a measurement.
{"material": "amorphous Si₅₂B₃₆Sr₁₂ oxide", "family": "silicate glasses and oxynitrides", "design": {"base": "Si", "second": "B", "second_percent": 36, "third": "Sr", "third_percent": 12, "fourth": null, "fourth_percent": 0, "nitrogen": 0}, "nominal_atomic_percent": {"B": 13.33, "O": 62.96, "Si": 19.26, "Sr": 4.44}, "method": "One cell of this glass, which learned potentials quenched from the melt and DFT then relaxed. One cell's values scatter about the glass's. Springs kept the hot anions from pairing. So fast a quench leaves more disorder than a real glass has, and the composition may really crystallise or unmix. VASP then calculated the cells in r²SCAN+rVV10 at one k-point, without spin. A cell counts as relaxed if no force is over 0.15 eV/Å. A learned potential proposes how the ions follow a strain or a field, and directions in which it slides are pinned. That can leave one cell's modulus a fifth too high. The moduli are Voigt's averages, an upper bound. Neighbours are counted within 1.32 times the cation's usual distance to its three nearest anions, and their means are over the cations. The mean bond length averages each kind of bond's median. The formation energy is from the elements' crystals and molecules, whose runs had their own cutoff and k-meshes, with no correction. The electrons' responses are plain r²SCAN's. The spectrum is of independent electrons on a finer mesh, with the empty bands raised by HSE06's shift. Tauc's line is fitted where α is 30,000 to 200,000 per cm, and no gap is given where it ends well below the cells' lowest transitions. The index is at 633 nm, from ε∞ in a finite field, with that spectrum's dispersion.", "check_against_measurements": {"summary": "Against measurements on dense films and bulk glasses of oxides and oxynitrides, this method's mean error, and its root-mean-square error in a change, were: density 1% low and 5% (45 cases); Young's modulus 18% low and 21% (29 cases); index 1% high and 3% (34 cases); dielectric constant κ 3% low and 37% (76 cases); Tauc gap 13% low and 23% (31 cases, and 1 with no value). Over amorphous materials of all sorts, they were 1% high and 2% for 50 bond lengths, and 1% high and 13% for 53 coordination numbers. No formation energy or thermal conductivity was compared.", "properties": {"density": {"bar": "met", "least_change_taken_as_resolved": "12%"}, "Young's modulus": {"bar": "missed, with an error in a change of 21% (23% among films), against a bar of 11% and 64% for predicting no change", "least_change_taken_as_resolved": "26%"}, "refractive index": {"bar": "missed, with an error in a change of 4.1% among films, against a bar of 3.5% and 19% for predicting no change", "least_change_taken_as_resolved": "7%"}, "dielectric constant κ": {"bar": "missed, with an error in a change of 37% (45% among films), against a bar of 15% and 90% for predicting no change", "least_change_taken_as_resolved": "57%"}, "Tauc gap": {"bar": "missed, with an error in a change of 23%, against a bar of 9% and 39% for predicting no change", "least_change_taken_as_resolved": "26%"}, "mean bond length": {"bar": "missed, with an error in a change of 2.7% among films, against a bar of 2% and 22% for predicting no change", "least_change_taken_as_resolved": "4%"}, "mean coordination number": {"bar": "missed, with an error in a change of 13% (15% among films), against a bar of 10% and 69% for predicting no change", "least_change_taken_as_resolved": "17%"}}}, "atoms_in_the_cell": {"B": 12, "O": 61, "Si": 19, "Sr": 5}, "density_g_per_cm3": 2.573, "youngs_modulus_gpa": 57.581, "mean_coordination": 4.222, "mean_bond_length_angstrom": 1.814, "formation_energy_ev_per_atom": -2.887, "static_dielectric_constant": 5.265, "refractive_index": 1.523, "tauc_gap_ev": 7.276, "bulk_modulus_gpa": 33.489, "shear_modulus_gpa": 23.727, "electronic_dielectric_constant": 2.291, "hse06_gap_between_levels_at_gamma_ev": 6.431, "failures": [], "structure_from_the_learned_potential": {"cubic_cell_side_angstrom": 11.098, "positions_angstrom": {"B": [[5.586, 3.756, 7.468], [4.178, 5.208, 2.936], [6.703, 1.743, 2.884], [6.029, 6.112, 3.832], [10.774, 2.943, 9.33], [3.45, 6.219, 10.065], [0.846, 0.864, 5.223], [5.343, 6.305, 8.426], [1.498, 2.215, 0.34], [0.23, 0.355, 3.004], [4.876, 1.599, 1.049], [0.423, 7.878, 6.437]], "O": [[6.318, 6.712, 9.399], [1.758, 1.562, 10.407], [10.037, 1.999, 9.959], [6.7, 2.265, 4.175], [9.37, 4.753, 7.88], [0.158, 1.243, 4.099], [1.097, 10.633, 5.396], [7.67, 0.834, 2.522], [9.04, 8.623, 10.493], [7.307, 8.811, 6.297], [10.188, 10.952, 2.466], [5.4, 4.846, 8.226], [8.427, 10.142, 4.303], [10.891, 7.308, 0.811], [1.766, 8.226, 6.289], [3.959, 6.644, 8.85], [2.822, 3.336, 7.633], [3.583, 0.659, 4.228], [7.234, 7.165, 0.697], [5.073, 0.954, 6.598], [3.446, 4.813, 10.306], [6.625, 4.897, 4.035], [9.797, 4.722, 5.193], [5.765, 2.176, 2.035], [11.097, 6.798, 5.755], [7.972, 6.28, 6.372], [1.193, 2.977, 1.308], [5.918, 4.964, 0.268], [5.429, 0.493, 0.281], [8.143, 9.415, 1.816], [10.018, 10.841, 8.596], [6.531, 9.403, 10.826], [5.137, 6.223, 2.769], [8.111, 0.296, 10.497], [3.594, 10.032, 6.206], [1.387, 1.844, 5.993], [7.773, 3.624, 6.112], [10.821, 4.208, 9.925], [1.123, 4.466, 6.116], [3.641, 9.657, 2.519], [1.481, 0.116, 2.54], [0.82, 5.174, 3.604], [10.737, 8.672, 7.233], [5.513, 6.972, 7.118], [4.531, 2.654, 0.061], [0.385, 8.978, 9.803], [10.384, 6.701, 9.362], [3.011, 6.994, 11.05], [3.621, 1.206, 1.712], [5.792, 10.332, 4.71], [7.454, 0.292, 6.433], [1.538, 10.349, 7.926], [6.007, 0.128, 8.856], [8.366, 5.238, 10.313], [5.92, 2.601, 8.08], [8.075, 1.586, 8.283], [6.205, 7.186, 4.621], [3.75, 4.546, 1.783], [3.678, 4.906, 4.116], [5.315, 3.82, 6.071], [0.225, 2.73, 8.097]], "Si": [[6.595, 1.109, 7.592], [7.26, 10.176, 5.425], [7.831, 8.671, 0.421], [2.043, 9.831, 6.461], [9.69, 5.264, 9.374], [0.078, 9.743, 8.428], [3.136, 0.016, 2.708], [6.57, 3.615, 5.03], [0.182, 5.331, 5.034], [9.07, 0.878, 9.293], [8.612, 10.643, 2.775], [6.971, 5.977, 10.667], [1.384, 3.118, 7.041], [6.766, 7.313, 6.162], [10.504, 7.884, 10.514], [8.749, 4.872, 6.406], [4.478, 4.23, 0.314], [6.534, 10.991, 10.388], [4.543, 0.005, 5.411]], "Sr": [[3.426, 5.578, 6.493], [1.184, 5.537, 1.134], [4.678, 8.211, 1.141], [3.724, 1.534, 8.999], [2.254, 3.012, 3.508]]}}, "structure_relaxed_by_dft": {"cubic_cell_side_angstrom": 11.027, "positions_angstrom": {"B": [[5.481, 3.739, 7.41], [4.164, 5.194, 2.885], [6.633, 1.734, 2.849], [6.027, 6.089, 3.779], [10.752, 2.911, 9.318], [3.386, 6.203, 9.995], [0.836, 0.826, 5.187], [5.283, 6.306, 8.353], [1.488, 2.167, 0.379], [0.21, 0.331, 2.958], [4.809, 1.562, 1.027], [0.412, 7.816, 6.431]], "O": [[6.283, 6.677, 9.321], [1.702, 1.55, 10.338], [9.967, 2.012, 9.958], [6.657, 2.244, 4.142], [9.383, 4.718, 7.825], [0.138, 1.201, 4.067], [1.099, 10.524, 5.364], [7.588, 0.828, 2.46], [8.989, 8.542, 10.406], [7.293, 8.794, 6.267], [10.103, 10.9, 2.374], [5.309, 4.854, 8.13], [8.42, 10.115, 4.269], [10.835, 7.301, 0.862], [1.773, 8.127, 6.298], [3.904, 6.66, 8.792], [2.833, 3.31, 7.57], [3.548, 0.674, 4.199], [7.186, 7.081, 0.7], [5.033, 0.953, 6.549], [3.393, 4.79, 10.213], [6.605, 4.868, 4.006], [9.692, 4.689, 5.139], [5.664, 2.17, 2.029], [10.99, 6.754, 5.741], [7.908, 6.246, 6.391], [1.196, 2.916, 1.362], [5.886, 4.877, 0.214], [5.391, 0.446, 0.296], [8.058, 9.333, 1.804], [9.978, 10.823, 8.542], [6.484, 9.3, 10.718], [5.141, 6.193, 2.705], [8.062, 0.272, 10.446], [3.608, 9.921, 6.127], [1.383, 1.812, 5.95], [7.689, 3.595, 6.119], [10.825, 4.19, 9.888], [1.08, 4.428, 6.1], [3.644, 9.552, 2.589], [1.458, 0.053, 2.517], [0.819, 5.131, 3.588], [10.679, 8.638, 7.224], [5.449, 6.988, 7.046], [4.462, 2.599, 0.018], [0.418, 8.979, 9.789], [10.413, 6.668, 9.324], [2.941, 6.96, 10.996], [3.554, 1.148, 1.665], [5.797, 10.302, 4.645], [7.435, 0.356, 6.386], [1.579, 10.301, 7.885], [5.965, 0.115, 8.786], [8.35, 5.211, 10.228], [5.83, 2.598, 8.045], [8.011, 1.628, 8.272], [6.226, 7.168, 4.559], [3.728, 4.504, 1.75], [3.663, 4.927, 4.076], [5.232, 3.783, 6.005], [0.252, 2.667, 8.081]], "Si": [[6.547, 1.134, 7.552], [7.255, 10.155, 5.39], [7.781, 8.582, 0.407], [2.063, 9.736, 6.424], [9.694, 5.24, 9.318], [0.107, 9.721, 8.401], [3.101, 11.006, 2.697], [6.513, 3.589, 5.0], [0.154, 5.292, 5.007], [9.014, 0.9, 9.262], [8.544, 10.582, 2.725], [6.936, 5.917, 10.577], [1.382, 3.078, 7.003], [6.732, 7.302, 6.12], [10.48, 7.856, 10.477], [8.681, 4.837, 6.387], [4.428, 4.178, 0.271], [6.489, 10.894, 10.314], [4.529, 0.004, 5.353]], "Sr": [[3.364, 5.611, 6.434], [1.159, 5.476, 1.143], [4.627, 8.19, 1.098], [3.649, 1.445, 8.905], [2.283, 2.989, 3.531]]}}, "run_times": ["melt and quench on the learned potential PET-MAD-S 1.6 (with VASP's single points, to correct its pressure), 6 runs (97 to 103 atoms): 4,350 to 5,106 s each on 4 vCPUs (Intel Xeon).", "r²SCAN+rVV10 relaxation in VASP, 6 runs (97 to 103 atoms): 294 to 1,303 s each on 16 vCPUs (AMD EPYC, Intel Xeon).", "r²SCAN response to a field in VASP, 4 runs (97 to 100 atoms): 801 to 1,680 s each on 16 vCPUs (AMD EPYC, Intel Xeon).", "r²SCAN+rVV10 force constants in VASP, 4 runs (97 to 100 atoms): 436 to 774 s each on 16 vCPUs (AMD EPYC, Intel Xeon).", "r²SCAN+rVV10 elastic constants in VASP, 6 runs (97 to 103 atoms): 683 to 1,530 s each on 16 vCPUs (AMD EPYC, Intel Xeon).", "HSE06 levels in VASP, 4 runs (97 to 100 atoms): 129 to 212 s each on 16 vCPUs (AMD EPYC).", "r²SCAN optical spectrum in VASP, 4 runs (97 to 100 atoms): 454 to 881 s each on 16 vCPUs (AMD EPYC, Intel Xeon).", "r²SCAN response to a field in VASP (again, by damped steps, as the Born charges had missed their sum rule), 2 runs (97 atoms): 1,309 to 3,187 s each on 16 vCPUs (AMD EPYC)."]}